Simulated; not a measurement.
{"formula": "Sc5Mg4", "space_group": "P6_3/mcm", "property": "Bader charges", "method": {"name": "r²SCAN, with Bader's analysis of the density", "program": "our DFT code", "known_error": "In our tests on over 100 crystals, our DFT code's and VASP's mean charges of an element differed by 0.01 e in the median, and by about 0.3 e at most, in perchlorates, where our DFT code's match a calculation with all the electrons."}, "notes": ["Sites are numbered by element in the order of the structure's list, and are given only where an element's atoms differ by 0.05 e or more.", "A Bader charge is not an oxidation state: in a salt it's usually smaller, and in an alloy it also counts how the atoms share the space.", "Our own script averages the atoms' charges, and gives any maximum of the density on a bond between two like atoms of a non-metal or metalloid to those atoms.", "Electrons between the atoms, as in an electride, count as an atom's unless the density has a maximum there."], "caution": "Some of these results are doubtful; see the notes after them.", "structure": {"cell": {"a": 8.887, "c": 6.275}, "sites": [["Sc", "4d", "1/3", "2/3", 0], ["Sc", "6g", 0.3439, 0, 0.25], ["Mg", "2b", 0, 0, 0], ["Mg", "6g", 0.6721, 0, 0.25]], "relaxed_in": "r²SCAN", "starting_structure": "a calculated one from the Alexandria database"}, "values": {"mean_charges_e": {"Sc": 0.72, "Mg": null}, "charges_of_unlike_sites_e": {"Sc1": 0.77, "Sc2": 0.68}, "mean_basin_volumes_Å3": {"Sc": 19.7, "Mg": 23.0}, "electrons_outside_the_atoms_per_formula_unit": null}, "ground_state": {"method": "r²SCAN", "program": "our DFT code", "energy_above_hull_meV_per_atom": 73, "magnetic_order": "none"}, "notes_on_the_results": {"notes": ["The density has maxima away from the nuclei, whose 2.82 electrons per formula unit belong to no atom.", "Some are so faint that a small change of the density could remove them. Mg has −0.19 e with them and about −0.90 without, so its charge is not settled.", "The basins leave out 11% of the cell, where the density is under 0.001 electrons per bohr³ or belongs to no atom.", "The remaining notes are on the crystal's structure and ground state.", "Another structure of this formula, one from Alexandria in space group I4/mmm, lies 26 meV per atom below the crystal."]}, "run_times": {"this_property": ["Our DFT code, r²SCAN single point with Bader charges (18 atoms, 288 k-points): 23 s on 16 vCPUs (Intel Xeon)."]}}